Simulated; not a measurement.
{"formula": "CaZrO3", "space_group": "Pm-3m", "property": "relaxed structure and ground state", "method": {"name": "revPBE", "program": "dft", "in_general": "The crystal is relaxed with density functional theory in a plane-wave PAW code, using revPBE, a GGA functional, with spin. DFT starts from a learned potential's guess (PET-MAD or PET-OMat) where that lies near the starting structure, and from the starting structure too where the guess goes far. A few collinear magnetic orders are tried wherever a moment survives, and the relaxation keeps the starting symmetry unless such an order lowers it. All this is at 0 K, for perfectly ordered crystals, without zero-point energy, spin–orbit coupling, a Hubbard U or long-range dispersion forces."}, "values": {"volume_Å3_per_atom": 14.39, "density_g_per_cm3": 4.14, "formation_energy_eV_per_atom": -2.968, "band_gap_eV": 3.31, "least_direct_gap_eV": 3.66, "magnetic_order": "none"}, "structure": {"cell": {"a": 4.159}, "sites": [["Ca", "1a", 0, 0, 0], ["Zr", "1b", 0.5, 0.5, 0.5], ["O", "3c", 0, 0.5, 0.5]], "relaxed_in": "revPBE", "starting_structure": "a calculated one from the Materials Project", "before_relaxation": {"space_group": "Pm-3m", "cell": {"a": 4.137}, "sites": [["Ca", "1a", 0, 0, 0], ["Zr", "1b", 0.5, 0.5, 0.5], ["O", "3c", 0, 0.5, 0.5]]}}, "notes_on_the_results": {"notes": ["Relaxed CaZrO₃: space group Pm-3m, 5 atoms in the primitive cell, 14.39 Å³ per atom, 4.14 g/cm³", "Neighbours: Ca has 12 O at 2.94 Å [CaO₁₂ cuboctahedron]. Zr has 6 O at 2.08 Å [ZrO₆ octahedron]. O has 2 Zr at 2.08 Å (180° apart) and 4 Ca at 2.94 Å. The shortest Ca–Zr distance is 3.60 Å.", "Formation energy: −2.968 eV per atom, from fcc Ca (space group Fm-3m), hcp Zr (space group P6_3/mmc) and O₂ molecules.", "Magnetism: no moments survive from a start with parallel spins.", "Band gap (revPBE): 3.31 eV, indirect, from R to Γ. The least direct gap is 3.66 eV, at Γ."], "on_the_method": {"caveats": ["At room temperature the crystal is orthorhombic, so a measurement may be of that form and not of this one."]}}, "run_times": {"this_calculation": ["The learned potential PET-MAD, first guess at the structure, which DFT may not use (5 atoms): 21 s on 4 vCPUs (AMD EPYC).", "revPBE single point, 2 runs (5 atoms): 6 s (128 k-points, spin-polarised) and 6 s (500 k-points) on 4 vCPUs (Intel Xeon).", "revPBE relaxation (5 atoms, 128 k-points, 5 steps): 10 s on 4 vCPUs (Intel Xeon).", "revPBE single point with band energies, 2 runs (5 atoms, 128 k-points): 5 s (bands at 4 k-points) and 6 s (bands at 49 k-points) on 4 vCPUs (Intel Xeon).", "Together these used 3.6 vCPU-minutes."]}}